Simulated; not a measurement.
{"formula": "Ti4VRu5", "space_group": "P4/mmm", "property": "orbital make-up of the electronic states", "method": {"name": "r²SCAN, with Löwdin's projections of the states", "program": "our DFT code", "known_error": "In our tests on 61 crystals, our DFT code and VASP agreed within 0.05 eV on a centre and 1 point on a share nine times in ten, but another choice of orbitals often changes a share by 10 to 60% of itself, and typically moves a centre by 0.1 eV, or by 0.3 for an early metal's d and 0.7 for a metal's p."}, "notes": ["Our DFT code projects the states on free atoms' orbitals, made orthogonal by Löwdin's method, and our own script averages over energy, so counts and shares are approximate.", "A shell's centre is the mean energy of the middle 80% of its filled states, over all its element's atoms, and its marks are the means around their 10% and 90% points. Its count includes its share of the bonds, so a formally empty shell has one too.", "Energies are from the Fermi level, and states are counted down to −12 eV, or −17 for Ti 3d and V 3d. A shell may have gaps between its marks, so its centre is a mean and needn't be a level. Weight in a distant band can pull a mark far out, and the centre too.", "Densities of states are of both spins, and are converged to about 5%, except beside narrow peaks and in dips. Those at the Fermi level are averaged over about 0.1 eV, so beside a steep edge they take in its tail.", "The rest of the states lies in shells that aren't named, such as most elements' outer s, or in no orbital, as between the atoms. Most metals' empty p shells aren't projected on, so their neighbours' counts and shares take in part of that weight."], "caution": "The crystal's structure or ground state is in some doubt; see the notes after the results.", "values": {"filled_shells": {"Ti 3d": {"electrons_per_atom": 2.7, "centre_eV": -2.86, "lower_mark_eV": -4.7, "upper_mark_eV": -1.0}, "V 3d": {"electrons_per_atom": 3.7, "centre_eV": -2.71, "lower_mark_eV": -4.8, "upper_mark_eV": -0.4}, "Ru 4d": {"electrons_per_atom": 7.4, "centre_eV": -3.21, "lower_mark_eV": -4.8, "upper_mark_eV": -1.6}}, "states_at_the_fermi_level_per_eV_per_atom": 0.34, "mean_states_per_eV_per_atom_in_ranges_from_the_fermi_level": {"−1.5 to 0 eV": 0.48, "−0.3 to 0 eV": 0.35, "0 to 0.3 eV": 0.41, "0 to 1.5 eV": 1.46}, "shares_at_the_fermi_level_percent": {"V 3d": 34, "Ru 4d": 27, "Ti 3d": 26, "the rest": 13}, "states_at_the_fermi_level_per_eV_per_atom_of_its_element": {"Ti 3d": 0.22, "V 3d": 1.16, "Ru 4d": 0.18}}, "structure": {"cell": {"a": 3.053, "c": 15.236}, "sites": [["Ti", "2g", 0, 0, 0.1978], ["Ti", "2g", 0, 0, 0.3993], ["V", "1a", 0, 0, 0], ["Ru", "1d", 0.5, 0.5, 0.5], ["Ru", "2h", 0.5, 0.5, 0.0972], ["Ru", "2h", 0.5, 0.5, 0.2981]], "relaxed_in": "r²SCAN", "starting_structure": "a calculated one from the Alexandria database"}, "ground_state": {"method": "r²SCAN", "program": "our DFT code", "energy_above_hull_meV_per_atom": 12, "magnetic_order": "antiferromagnetic"}, "notes_on_the_results": {"notes": ["Within 1.5 eV of the Fermi level the density of states, per eV and atom and averaged over about 0.1 eV, is highest (2.53) at +1.00 eV. Within 1.5 eV of the Fermi level it is lowest (0.26) at −0.40 eV.", "The remaining notes are on the crystal's structure and ground state.", "DFT often gives a metal weak moments that the real one lacks, so this one's may not be real."]}, "run_times": {"this_property": ["Our DFT code, r²SCAN single point with density of states (20 atoms, 432 k-points, 2,541-point k-mesh for the density of states, spin-polarised): 6.1 min on 16 vCPUs (AMD EPYC)."]}}